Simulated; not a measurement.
{"formula": "Rb3Bi2ScS6", "space_group": "C2/m", "property": "refractive index and optical absorption", "method": {"name": "r²SCAN+rVV10 by independent particles, moved to HSE06's gap, without excitons, local fields, phonons or spin–orbit coupling", "program": "dft", "known_error": "In our tests on 54 crystals with direct gaps over 1.2 eV, it missed the refractive index measured below the gap by 3% on average, while Abbe numbers were about a quarter too high, and absorption near the edge was often only half the measured."}, "notes": ["If p, d or f levels of Bi form a band edge, spin–orbit coupling mixes them, which can brighten a weak or forbidden transition, though not one that parity forbids.", "The onsets share the error of HSE06's gap. In our tests on 56 compounds of Tl, Pb or Bi, HSE06 without spin–orbit coupling missed the measured gap by 0.5 eV on average, and was usually too wide.", "Coordinates of k are in the reciprocal axes of the conventional cell.", "The remaining notes are on the crystal's structure and ground state.", "Without spin–orbit coupling, the gap in r²SCAN+rVV10 of a compound of Pb, Bi or Po can be far wider than the real one, as it is in PbTe and Bi₂Te₃.", "With spin–orbit coupling a gap in r²SCAN+rVV10 is usually too narrow, so it needn't be nearer the real one than the gap without."], "caution": "Some of these results are doubtful; see the notes after them.", "structure": {"cell": {"a": 7.015, "b": 12.144, "c": 7.932, "beta": 107.16}, "sites": [["Rb", "2a", 0, 0, 0], ["Rb", "4g", 0, 0.3275, 0], ["Bi", "4h", 0, 0.1661, 0.5], ["Sc", "2d", 0, 0.5, 0.5], ["S", "4i", 0.253, 0, 0.6967], ["S", "8j", 0.2211, 0.3436, 0.6942]], "relaxed_in": "r²SCAN+rVV10", "starting_structure": "a calculated one from the Alexandria database"}, "values": {"refractive_index_at_long_wavelengths": 2.59, "electronic_permittivity": 6.71, "refractive_index_at_589_nm": 2.85, "refractive_index_at_589_nm_by_polarisation": {"perpendicular to the ab plane": 2.56, "along a": 2.98, "along b": 2.98}, "birefringence_at_long_wavelengths": 0.279, "birefringence_at_589_nm": 0.422, "abbe_number": null, "onset_of_direct_absorption_at_1_per_μm_eV": 3.11, "onset_above_band_gap_eV": 0.55, "onset_of_direct_absorption_at_10_per_μm_eV": 3.16, "direct_absorption_at_589_nm_per_μm": 0, "efficiency_of_an_ideal_solar_cell_0.5_μm_thick_by_direct_absorption_percent": 3.1}, "ground_state": {"method": "r²SCAN+rVV10", "program": "dft", "energy_above_hull_meV_per_atom": 4, "magnetic_order": "none"}, "notes_on_the_results": {"notes": ["Every transition is moved up by 0.35 eV, which makes the least direct gap 2.58 eV, as in HSE06. That is also its band gap, to within 0.02 eV.", "The transition across r²SCAN+rVV10's least direct gap, at the zone-boundary point k = (0, 0, 0.5), is forbidden or nearly so: its Kane energy 2|p|²/m is under 0.01 eV. The first transition at that point whose mean Kane energy is 1 eV or more lies 0.85 eV higher.", "Direct absorption that is under 1 per μm, but can still matter in a thick piece, begins at the least direct gap of 2.58 eV.", "The polarisations' onsets lie close together: their spread, from where one reaches 1 per μm to where all do, is 0.05 eV.", "Up to 10 eV, the mean ε₂, smoothed by 0.1 eV, has peaks of 8.5 at 3.4 eV, 13 at 4.4 eV and 13 at 5.8 eV.", "The mean index rises by 0.2630 from 656 to 486 nm, for an Abbe number of 7.0, which doesn't count, since the crystal absorbs at or near those wavelengths.", "Sunlight (AM1.5G) offers 5.5 mA/cm² above the band gap of 2.56 eV, of which a film 500 nm thick on a mirror, with no reflection at its front, absorbs 1.5. With only the radiative loss of a perfect absorber with that gap, a film's efficiency would be 3.1%.", "Spin–orbit coupling, which is left out, narrows the least direct gap by 0.56 eV, and may move the onsets by as much. The absorption at 589 nm could then be much stronger. A solar cell's efficiency could be far from this one."]}, "run_times": {"this_property": ["HSE06 single point with band energies (12 atoms, 30 k-points, bands at 6 k-points): 42 s on 16 vCPUs (Intel Xeon).", "r²SCAN+rVV10 single point with independent-particle optics (12 atoms, 63 k-points, 116 bands, k·p interpolation between the k-points): 43 s on 4 vCPUs (AMD EPYC).", "r²SCAN+rVV10 single point with independent-particle optics (12 atoms, 63 k-points, 1 k-point for the optics, 27 empty bands): 22 s on 4 vCPUs (AMD EPYC).", "Together these used 16 vCPU-minutes."]}}